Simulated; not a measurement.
{"formula": "Cs2LiGeBr5", "space_group": "Cmc2_1", "property": "orbital make-up of the electronic states", "method": {"name": "r²SCAN+rVV10, with Löwdin's projections of the states", "program": "our DFT code", "known_error": "In our tests on 61 crystals, our DFT code and VASP agreed within 0.05 eV on a centre and 1 point on a share nine times in ten, but another choice of orbitals often changes a share by 10 to 60% of itself, and typically moves a centre by 0.1 eV, or by 0.3 for an early metal's d and 0.7 for a metal's p."}, "notes": ["Our DFT code projects the states on free atoms' orbitals, made orthogonal by Löwdin's method, and our own script averages over energy, so counts and shares are approximate.", "A shell's centre is the mean energy of the middle 80% of its filled states, over all its element's atoms, and its marks are the means around their 10% and 90% points. Its count includes its share of the bonds, so a formally empty shell has one too.", "Energies are from the valence-band top, and states are counted down to −17 eV. A shell may have gaps between its marks, so its centre is a mean and needn't be a level. Weight in a distant band can pull a mark far out, and the centre too.", "The shares of the highest filled and the lowest empty state are means over any states that are degenerate with them. Those within 0.3 eV can differ, since a flatter band nearby can outweigh that state.", "The rest of the states lies in shells that aren't named, such as most elements' outer s, or in no orbital, as between the atoms. Most metals' empty p shells aren't projected on, so their neighbours' counts and shares take in part of that weight.", "The empty d shell of Cs isn't projected on, so the other atoms' shares take in part of that weight.", "These states are calculated without spin–orbit coupling, which would split Br 4p and Cs 5p.", "The remaining notes are on the crystal's structure and ground state.", "The gap of a halide in r²SCAN+rVV10 is typically 25 to 35% too narrow, by our tests."], "structure": {"cell": {"a": 4.322, "b": 20.305, "c": 14.147}, "sites": [["Cs", "4a", 0, 0.1009, 0], ["Cs", "4a", 0, 0.1314, 0.3887], ["Li", "4a", 0, 0.432, 0.2263], ["Ge", "4a", 0, 0.2136, 0.6708], ["Br", "4a", 0, 0.0632, 0.6329], ["Br", "4a", 0, 0.2758, 0.0415], ["Br", "4a", 0, 0.3093, 0.3054], ["Br", "4a", 0, 0.3397, 0.6908], ["Br", "4a", 0, 0.4985, 0.3699]], "relaxed_in": "r²SCAN+rVV10", "starting_structure": "a calculated one from the Alexandria database"}, "values": {"filled_shells": {"Cs 5p": {"electrons_per_atom": 6.0, "centre_eV": -6.96, "lower_mark_eV": -7.2, "upper_mark_eV": -6.7}, "Ge 4s": {"electrons_per_atom": 2.0, "centre_eV": -5.93, "lower_mark_eV": -8.4, "upper_mark_eV": -0.2}, "Ge 4p": {"electrons_per_atom": 1.6, "centre_eV": null, "lower_mark_eV": null, "upper_mark_eV": -2.2}, "Br 4p": {"electrons_per_atom": 5.6, "centre_eV": -1.51, "lower_mark_eV": -3.1, "upper_mark_eV": -0.6}}, "shares_within_0.3_eV_of_the_valence_band_top_percent": {"Br 4p": 76, "Ge 4s": 21, "Ge 4p": 1, "the rest": 2}, "shares_within_0.3_eV_of_the_conduction_band_bottom_percent": {"Ge 4p": 75, "Br 4p": 14, "the rest": 12}, "shares_of_the_highest_filled_state_percent": {"Br 4p": 75, "Ge 4s": 23, "Ge 4p": 1, "the rest": 1}, "shares_of_the_lowest_empty_state_percent": {"Ge 4p": 75, "Br 4p": 11, "the rest": 14}}, "ground_state": {"method": "r²SCAN+rVV10", "program": "our DFT code", "energy_above_hull_meV_per_atom": 46, "magnetic_order": "none"}, "notes_on_the_results": {"notes": ["Part of Ge 4p lies far down, among the s bands, which pull its lower mark down to −12.7 eV, and can pull its centre too, which comes out at −3.74 eV, so neither is given as a value.", "The highest energy at which Cs 5p holds most of the states is −6.59 eV, and the next band begins 3.20 eV above that."]}, "run_times": {"this_property": ["Our DFT code, r²SCAN+rVV10 single point with density of states (18 atoms, 108 k-points, 676-point k-mesh for the density of states): 4.2 min on 16 vCPUs (Intel Xeon)."]}}